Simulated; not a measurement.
{"formula": "KEu(SO4)2", "space_group": "P-3m1", "property": "relaxed structure and formation energy", "method": {"name": "r²SCAN", "program": "dft", "known_error": "On oxides and halides in our tests, it missed measured formation enthalpies by 0.07 eV per atom and volumes by 1% on average. Its competing phases and elements may have used any of our builds. Put on one zero, their energies agreed within 0.13 meV per atom in nine of ten, but about one magnetic run in fifty ended in another state."}, "notes": ["A learned potential took the relaxation's first steps, and DFT finished it. No distortion of lower symmetry was looked for, except any that an order of spins or orbitals brings, so the crystal may be unstable against one.", "The hull is built from a list of measured and predicted phases of these elements, in the same method. Most of those were relaxed by a learned potential and then loosely by DFT, which in a few left the potential's cell as it was.", "A label such as O1 counts that element's sites, in the structure's order.", "r²SCAN puts Eu's filled 4f levels too high, which narrows the gap of a compound of divalent Eu or closes it, and its volume can be 5% too small. It also binds trivalent Eu too weakly, by about 0.6 eV for each Eu atom beyond its usual error, in our test against measurement.", "Beside the open 4f shell of trivalent Ce, Eu or Yb, the gap in r²SCAN usually opens at the 4f levels, and was 4 to 8 times too narrow in our tests on five oxides.", "r²SCAN can choose the wrong magnetic order, or give one to a crystal that really has none."], "caution": "Some of these results are doubtful; see the notes after them.", "values": {"formation_energy_eV_per_atom": -2.078, "energy_above_hull_meV_per_atom": 44, "cohesive_energy_eV_per_atom": 4.72, "band_gap_eV": 0.46, "gap_is_direct": false, "least_direct_gap_eV": 0.57, "density_g_per_cm3": 3.18, "volume_Å3_per_atom": 16.66, "magnetic_order": "ferromagnetic", "kind_of_order_is_decided_in_this_method": false, "net_moment_μB_per_formula_unit": 6.0, "dimensions_of_bonding": 3, "is_polar": false, "nearest_neighbours_Å": {"S–O": 1.44, "Eu–O": 2.29, "K–O": 2.98}, "neighbours": {"K": "12 O (6 at 2.98 and 6 at 3.19 Å)", "Eu": "6 O at 2.29 Å [EuO₆ octahedron, angles 84 to 96°]", "S": "4 O (1 at 1.44 and 3 at 1.49 Å)", "O1": "1 S at 1.44 Å and 3 K at 3.19 Å", "O2": "1 S at 1.49 Å, 1 Eu at 2.29 Å and 1 K at 2.98 Å"}, "shortest_distances_of_other_pairs_Å": {"K–Eu": 3.84}, "lowest_mixture_of_other_formulas": [{"formula": "Eu2(SO4)3", "space_group": "C2/c", "share_of_atoms": 0.708, "formation_energy_eV_per_atom": -2.111, "structure_is_by_analogy": true}, {"formula": "K2SO4", "space_group": "Pnma", "share_of_atoms": 0.292, "formation_energy_eV_per_atom": -2.047, "structure_is_from": "the Materials Project"}], "energy_above_that_mixture_meV_per_atom": 14}, "structure": {"cell": {"a": 5.48, "c": 7.684}, "sites": [["K", "1a", 0, 0, 0], ["Eu", "1b", 0, 0, 0.5], ["S", "2d", "1/3", "2/3", 0.2417], ["O", "2d", "1/3", "2/3", 0.0537], ["O", "6i", 0.1869, 0.8131, 0.311]], "relaxed_in": "r²SCAN", "before_relaxation": {"source": "a calculated one, made by putting other elements into a structure from the Materials Project or the Crystallography Open Database and relaxing it with the learned potential PET-OMat", "space_group": "P-3m1", "cell": {"a": 5.533, "c": 8.016}, "sites": [["K", "1a", 0, 0, 0], ["Eu", "1b", 0, 0, 0.5], ["S", "2d", "1/3", "2/3", 0.2464], ["O", "2d", "1/3", "2/3", 0.0648], ["O", "6i", 0.187, 0.813, 0.313]]}}, "notes_on_the_results": {"notes": ["The lowest orders that were compared lie within 1 meV per magnetic atom of each other, so in this method the crystal would order only below about 10 K, if at all, unless other pairs of spins couple more strongly.", "Through its 6 O, Eu shares corners with 6 S. Through its 4 O, S shares corners with 3 Eu. That count leaves out K.", "The formation energy is relative to bcc K, distorted bcc Eu (antiferromagnetic in r²SCAN), orthorhombic S₈ and O₂ molecules.", "The crystal lies 44 meV per atom above another structure of this formula, one built by analogy with a form of KNdS₂O₈, in space group P-1. That structure has a formation energy of −2.122 eV per atom and 13.7 Å³ per atom, and is listed with 24 atoms in its primitive cell. On its own mesh of k-points, that structure's gap is 0.4 eV in r²SCAN (a full calculation may find another magnetic order, and a gap that differs by about 1 eV).", "Its Eu has a moment of about 6 μB, which marks it as trivalent, or nearly so. The real trivalent ion has no moment in its ground state, since its orbital moment, which is left out here, cancels its spin. r²SCAN also puts its one empty majority-spin 4f level at or just above the Fermi level, which closes any real gap or makes it far too narrow.", "The magnetic order is undecided, since the lowest states are too close to rank with confidence.", "The band gap is indirect, from L to A. Both edges of the gap belong to the majority spin. The least direct gap within one spin lies at a point near k = (0.17, 0, 0.19). Here k is in the reciprocal axes of the conventional cell."]}, "run_times": {"relaxation_and_ground_state": ["The learned potential PET-OMat, first guess at the structure, which DFT may not use (12 atoms): 10 s on 4 vCPUs (AMD EPYC).", "r²SCAN single point, 5 runs (spin-polarised): from 14 s (12 atoms, 144 k-points, light settings) to 23 s (24 atoms, 54 k-points, light settings) on 4 vCPUs (Intel Xeon), summing to 87 s.", "r²SCAN single point, 4 runs (spin-polarised): from 9 s (12 atoms, 288 k-points) to 17 s (24 atoms, 72 k-points, light settings) on 16 vCPUs, summing to 48 s.", "r²SCAN relaxation, 2 runs (12 atoms, 108 k-points, spin-polarised): 8 s (2 steps) and 17 s (7 steps) on 16 vCPUs (Intel Xeon).", "r²SCAN single point with band energies, 2 runs (12 atoms, 288 k-points, spin-polarised): 23 s (bands at 50 k-points) and 30 s (bands at 104 k-points) on 16 vCPUs (Intel Xeon).", "Together these used 40 vCPU-minutes."]}}